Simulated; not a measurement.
{"material": "amorphous SiO₂/largely crystalline HfO₂ with an oxide layer of 50% In and 50% Ti", "family": "dipole layers between amorphous silica and largely crystalline hafnia", "design": {"dopant": "In", "codopant": "Ti", "share": 50}, "added_cations_1e14_per_cm2": {"In": 3.63, "Ti": 3.63}, "method": "Learned potentials made this structure. NEP89 quenched the two films, and PET-MAD relaxed them, and then, with every mass set to 25 u, melted the middle of the stack at 5000 K, held it at 3200 K for 4.5 ps, cooled it to 1400 K in 9 ps and then to 100 K, and relaxed it. r²SCAN at 500 eV (PAW, Γ point, dipole correction) then relaxed it for up to 12 steps, towards 0.12 eV/Å. Atoms tagged 0 stayed where the potentials put them, and those tagged 2 moved as one body. The undoped stacks' and crystalline oxides' values were calculated beforehand in the DFT code, with the same PAW files. A threshold shift is the vacuum step of a blank, which is the same stack with a layer of HfO₂, less this stack's.", "check_against_measurements": "This method missed its check: for six elements, differences between mean shifts were 0.32 V off, where 0.25 was allowed and predicting no change gives 0.44. That supports a large change's direction, and not its size. The other quantities are unchecked. No measured shift was compared for In. Measured with Ti alone, in other stacks: about +0.25 V for 1 nm of its oxide (Maeng et al., Applied Physics Letters 96, 082905, 2010).", "limits": "There is no silicon channel, gate metal or fixed charge, and the layer was put at the interface by hand. The potentials have no explicit long-range electrostatics. PET-MAD's energies favour large dipoles more than r²SCAN's do, so it probably exaggerates differences between layers. The slab's free faces can set its gap. The melt's height is fixed by an assumed volume for each oxide, which the added thickness mostly repeats.", "note": "This is one small glass. Its step scatters from glass to glass by 0.6 to 1.2 V, depending on the layer, so only the mean of many is a prediction. A state's shares are as the DFT code divides it among the atoms, and another division would give other shares.", "zero_of_the_shifts": "The blank only adds HfO₂ to HfO₂, which should shift nothing, yet its vacuum step lies 0.26 ± 0.05 V from that of the stack with no layer, for an unknown cause. So the zero of these shifts is unsure by about that much, and those from the blank were mostly more negative than the measured ones. This layer's mean shift is negative from the blank and positive from the stack with no layer, so the calculation doesn't show which way it moves a threshold.", "threshold_shift_of_all_cells_V": {"mean": -0.048, "standard_error": 0.059, "cells": 126, "mean_from_the_stack_with_no_layer": 0.223}, "r2SCAN": {"vacuum_step_hafnia_less_silica_eV": -0.728, "slab_gap_eV": 2.728, "highest_filled_state_shares": {"Si": 0.0, "O": 0.95, "Hf": 0.05, "Ti": 0.0, "In": 0.0}, "lowest_empty_state_shares": {"Si": 0.02, "O": 0.21, "Hf": 0.0, "Ti": 0.76, "In": 0.01}, "threshold_shift_V": -0.539, "largest_force_left_eV_per_angstrom": 0.089, "dopants": {"In": {"effective_coordination_number": 4.4, "oxygen_bond_angstrom": 2.114, "share_of_its_oxygens_on_Si": 0.6, "share_of_its_oxygens_on_Hf": 0.4}, "Ti": {"effective_coordination_number": 4.57, "oxygen_bond_angstrom": 1.908, "share_of_its_oxygens_on_Si": 0.63, "share_of_its_oxygens_on_Hf": 0.26}}, "Si_O_Si_bridges": 40, "oxygens_on_one_Si": 16, "O_O_bonds": 0}, "structure_from_the_learned_potentials": {"cell_angstrom": [10.5, 10.5, 29.0], "elements": "Si O Si O O O O O O Si O O Si O O O Si O O O Si O O O Si O O O O O Si O Si Si Si Si Si Si O O O O O Si Si O O O Si O O Si O Si Si O O Si O Si O O O O Si O O O O O Si O O O O Hf O O O O Hf O O Hf O Hf Hf O O O O O Hf O Hf O Hf O Hf Hf Hf O Hf O Hf O Hf O Hf O O Hf O O Hf O Hf O O O O O O Hf Hf Hf Hf O O O O Hf O O O O O O O O O Hf O O Ti O O O O In O O In Ti O O Ti O In In O Ti O O O O", "tags": "1101011001111011100000001111101011110001110010010010100110011011100100011222211212221212111121121112121222112221121122111211122112222222111122121111111111111111111111", "positions_angstrom": [[0.171, 2.066, 15.041], [9.119, 2.556, 14.87], [9.562, 9.841, 6.522], [1.844, 6.553, 12.415], [8.583, 8.67, 5.914], [0.557, 0.48, 14.999], [1.775, 1.514, 11.991], [3.155, 3.699, 8.077], [9.185, 4.072, 5.817], [4.88, 8.901, 11.175], [1.551, 0.026, 9.849], [1.56, 9.345, 12.24], [7.502, 8.036, 9.793], [2.905, 9.26, 7.809], [7.636, 0.414, 12.465], [6.269, 3.213, 10.208], [2.597, 9.38, 9.372], [1.441, 1.63, 7.512], [7.373, 2.01, 5.996], [2.531, 6.176, 7.527], [7.741, 3.559, 6.448], [5.068, 5.57, 7.806], [2.299, 7.861, 5.586], [6.284, 1.317, 8.268], [1.075, 0.183, 11.404], [1.402, 2.992, 9.849], [8.29, 6.749, 10.315], [5.082, 4.52, 12.013], [10.002, 0.325, 11.537], [8.574, 0.166, 7.538], [6.146, 0.553, 13.091], [7.752, 3.458, 8.103], [3.319, 6.775, 14.912], [7.157, 2.385, 9.17], [8.488, 4.059, 14.532], [8.468, 0.312, 11.074], [7.122, 0.737, 7.011], [2.515, 6.272, 5.909], [0.587, 4.054, 7.532], [2.528, 8.171, 14.714], [7.396, 4.633, 15.585], [3.562, 5.564, 9.987], [2.121, 0.061, 5.608], [1.067, 1.28, 5.943], [5.235, 3.013, 11.411], [4.037, 5.784, 5.432], [10.129, 0.573, 5.609], [1.959, 8.019, 10.046], [3.575, 5.255, 8.361], [0.416, 9.106, 7.033], [7.882, 4.049, 13.037], [7.108, 8.424, 6.612], [0.736, 2.648, 16.456], [5.492, 5.781, 6.246], [1.964, 9.177, 6.483], [8.17, 9.439, 10.278], [5.299, 9.839, 12.397], [1.657, 3.068, 8.249], [7.347, 8.009, 8.172], [2.329, 2.787, 11.163], [6.024, 8.019, 10.501], [6.373, 9.893, 6.453], [4.421, 6.29, 13.767], [3.808, 7.787, 11.767], [2.141, 7.946, 11.669], [0.985, 2.749, 5.234], [1.237, 5.369, 5.361], [8.224, 1.577, 10.085], [6.233, 7.219, 5.98], [6.572, 4.59, 5.92], [0.334, 4.105, 5.931], [5.583, 1.985, 12.584], [0.608, 9.494, 19.744], [2.306, 8.153, 21.945], [0.543, 3.22, 23.76], [4.055, 7.04, 22.232], [5.8, 5.633, 21.746], [0.481, 1.479, 20.117], [4.15, 1.539, 20.086], [7.559, 0.413, 23.697], [5.68, 0.154, 19.502], [4.051, 3.224, 23.759], [0.549, 0.411, 23.703], [4.048, 1.789, 22.234], [3.309, 0.061, 15.539], [0.555, 7.037, 22.239], [9.365, 5.371, 19.645], [7.547, 3.223, 23.756], [7.567, 4.262, 19.985], [4.029, 9.716, 10.074], [0.54, 6.787, 20.055], [9.27, 3.965, 18.144], [9.297, 4.373, 23.333], [2.242, 5.509, 14.935], [5.804, 5.457, 19.662], [2.293, 0.376, 21.748], [9.23, 0.106, 19.591], [7.32, 9.502, 19.562], [7.564, 2.886, 18.522], [2.297, 4.372, 23.334], [2.264, 0.149, 19.636], [5.799, 2.904, 21.938], [0.514, 8.048, 18.272], [4.047, 5.664, 23.7], [0.545, 1.786, 22.231], [4.061, 8.472, 23.76], [7.721, 7.896, 18.293], [9.404, 6.664, 18.038], [5.8, 4.374, 23.328], [7.554, 8.473, 23.758], [5.805, 8.156, 21.937], [4.039, 7.987, 18.164], [10.271, 4.974, 12.025], [9.298, 5.633, 21.753], [2.336, 5.471, 19.603], [5.85, 4.063, 18.158], [9.308, 9.625, 23.329], [9.308, 8.154, 21.945], [4.132, 2.5, 16.325], [5.84, 1.537, 17.989], [2.459, 4.146, 17.929], [0.56, 8.469, 23.766], [2.285, 6.897, 18.128], [4.106, 2.875, 18.458], [0.482, 2.742, 18.477], [7.55, 1.789, 22.227], [5.808, 9.622, 23.329], [7.679, 6.761, 20.052], [3.945, 9.462, 19.666], [5.802, 0.38, 21.746], [7.546, 5.665, 23.706], [7.555, 7.04, 22.233], [4.051, 0.413, 23.702], [2.296, 2.901, 21.948], [9.303, 0.379, 21.742], [2.291, 5.628, 21.75], [7.463, 7.587, 16.311], [5.119, 9.701, 17.456], [4.045, 4.301, 19.923], [4.011, 6.807, 20.042], [0.549, 5.662, 23.71], [2.306, 9.622, 23.334], [7.481, 1.522, 20.068], [9.297, 2.907, 21.94], [1.698, 9.562, 15.677], [5.981, 0.494, 14.702], [3.854, 2.515, 10.728], [4.342, 6.908, 16.193], [9.253, 1.51, 18.188], [6.239, 6.351, 15.089], [0.294, 8.193, 16.102], [9.849, 5.128, 14.626], [9.239, 7.074, 15.357], [4.844, 0.637, 16.17], [2.085, 9.384, 17.552], [0.645, 4.254, 19.836], [3.696, 5.635, 11.835], [7.837, 6.981, 13.726], [8.301, 5.787, 12.067], [2.494, 3.656, 15.838], [2.426, 4.139, 12.115], [0.886, 4.88, 13.291], [2.327, 1.624, 18.336], [9.283, 9.213, 18.104], [1.1, 3.09, 14.092], [5.815, 7.034, 18.34]]}, "structure_after_r2SCAN": {"cell_angstrom": [10.5, 10.5, 29.0], "elements": "Si O Si O O O O O O Si O O Si O O O Si O O O Si O O O Si O O O O O Si O Si Si Si Si Si Si O O O O O Si Si O O O Si O O Si O Si Si O O Si O Si O O O O Si O O O O O Si O O O O Hf O O O O Hf O O Hf O Hf Hf O O O O O Hf O Hf O Hf O Hf Hf Hf O Hf O Hf O Hf O Hf O O Hf O O Hf O Hf O O O O O O Hf Hf Hf Hf O O O O Hf O O O O O O O O O Hf O O Ti O O O O In O O In Ti O O Ti O In In O Ti O O O O", "tags": "1101011001111011100000001111101011110001110010010010100110011011100100011222211212221212111121121112121222112221121122111211122112222222111122121111111111111111111111", "positions_angstrom": [[-0.136, 1.95, 14.771], [8.81, 2.422, 14.633], [9.562, 9.841, 6.522], [1.653, 6.469, 12.256], [8.583, 8.67, 5.914], [0.282, 0.385, 14.713], [1.811, 1.4, 11.924], [3.155, 3.699, 8.077], [9.185, 4.072, 5.817], [4.754, 8.863, 11.167], [1.395, -0.027, 9.782], [1.408, 9.262, 12.154], [7.422, 8.059, 9.787], [2.905, 9.26, 7.809], [7.549, 0.351, 12.462], [6.228, 3.25, 10.17], [2.5, 9.366, 9.35], [1.441, 1.63, 7.512], [7.373, 2.01, 5.996], [2.531, 6.176, 7.527], [7.741, 3.559, 6.448], [5.068, 5.57, 7.806], [2.299, 7.861, 5.586], [6.284, 1.317, 8.268], [0.986, 0.136, 11.356], [1.364, 2.948, 9.832], [8.2, 6.761, 10.267], [4.994, 4.494, 11.996], [9.931, 0.371, 11.551], [8.574, 0.166, 7.538], [6.047, 0.504, 13.046], [7.752, 3.458, 8.103], [2.998, 6.662, 14.768], [7.133, 2.398, 9.17], [8.219, 3.935, 14.312], [8.399, 0.31, 11.084], [7.122, 0.737, 7.011], [2.515, 6.272, 5.909], [0.587, 4.054, 7.532], [2.267, 8.065, 14.5], [7.122, 4.493, 15.366], [3.517, 5.55, 9.965], [2.121, 0.061, 5.608], [1.067, 1.28, 5.943], [5.198, 3.009, 11.374], [4.037, 5.784, 5.432], [10.129, 0.573, 5.609], [1.878, 7.976, 9.957], [3.575, 5.255, 8.361], [0.416, 9.106, 7.033], [7.654, 3.895, 12.802], [7.108, 8.424, 6.612], [0.404, 2.553, 16.181], [5.492, 5.781, 6.246], [1.964, 9.177, 6.483], [8.104, 9.452, 10.269], [5.202, 9.772, 12.394], [1.657, 3.068, 8.249], [7.347, 8.009, 8.172], [2.303, 2.714, 11.128], [5.916, 8.049, 10.436], [6.373, 9.893, 6.453], [4.134, 6.157, 13.657], [3.678, 7.738, 11.73], [2.011, 7.876, 11.58], [0.985, 2.749, 5.234], [1.237, 5.369, 5.361], [8.164, 1.585, 10.109], [6.233, 7.219, 5.98], [6.572, 4.59, 5.92], [0.334, 4.105, 5.931], [5.505, 1.924, 12.501], [0.256, 9.413, 19.448], [1.949, 8.066, 21.643], [0.186, 3.132, 23.458], [3.698, 6.952, 21.93], [5.444, 5.545, 21.444], [0.119, 1.394, 19.813], [3.796, 1.456, 19.793], [7.202, 0.325, 23.395], [5.325, 0.066, 19.239], [3.694, 3.136, 23.456], [0.192, 0.323, 23.401], [3.692, 1.701, 21.932], [3.047, -0.044, 15.276], [0.198, 6.949, 21.936], [9.009, 5.3, 19.335], [7.19, 3.135, 23.454], [7.211, 4.184, 19.673], [3.884, 9.731, 10.122], [0.164, 6.706, 19.741], [8.918, 3.89, 17.845], [8.94, 4.285, 23.031], [1.912, 5.417, 14.765], [5.449, 5.361, 19.37], [1.936, 0.289, 21.446], [8.876, 0.035, 19.293], [6.973, 9.432, 19.29], [7.209, 2.812, 18.216], [1.94, 4.284, 23.031], [1.909, 0.064, 19.348], [5.442, 2.816, 21.636], [0.16, 7.978, 17.978], [3.69, 5.576, 23.398], [0.188, 1.698, 21.929], [3.704, 8.384, 23.458], [7.355, 7.842, 18.018], [9.047, 6.591, 17.695], [5.443, 4.286, 23.025], [7.198, 8.385, 23.456], [5.448, 8.069, 21.635], [3.694, 7.889, 17.925], [10.077, 4.856, 11.787], [8.941, 5.545, 21.45], [1.966, 5.387, 19.308], [5.484, 3.982, 17.863], [8.951, 9.537, 23.027], [8.952, 8.066, 21.643], [3.813, 2.403, 16.071], [5.48, 1.447, 17.716], [2.099, 4.059, 17.652], [0.203, 8.382, 23.464], [1.924, 6.825, 17.845], [3.746, 2.795, 18.194], [0.122, 2.664, 18.193], [7.193, 1.701, 21.925], [5.451, 9.534, 23.026], [7.354, 6.685, 19.748], [3.585, 9.382, 19.403], [5.445, 0.292, 21.444], [7.189, 5.577, 23.403], [7.198, 6.952, 21.93], [3.695, 0.325, 23.4], [1.939, 2.813, 21.646], [8.946, 0.292, 21.44], [1.934, 5.54, 21.448], [7.105, 7.536, 16.038], [4.817, 9.597, 17.23], [3.685, 4.224, 19.639], [3.648, 6.721, 19.746], [0.192, 5.574, 23.408], [1.949, 9.534, 23.032], [7.131, 1.448, 19.764], [8.94, 2.819, 21.638], [1.428, 9.482, 15.423], [5.842, 0.467, 14.644], [3.825, 2.514, 10.664], [4.014, 6.79, 16.032], [8.899, 1.431, 17.884], [5.946, 6.205, 14.909], [-0.014, 8.122, 15.82], [9.568, 5.014, 14.391], [8.918, 6.977, 15.158], [4.561, 0.552, 15.981], [1.753, 9.319, 17.277], [0.285, 4.172, 19.547], [3.56, 5.559, 11.811], [7.538, 6.821, 13.524], [8.089, 5.64, 11.891], [2.173, 3.526, 15.578], [2.326, 4.062, 12.082], [0.632, 4.792, 13.095], [1.975, 1.54, 18.049], [8.927, 9.143, 17.814], [0.777, 2.984, 13.819], [5.478, 6.952, 18.092]]}, "run_times": ["melt and quench of 2 cells with the learned potential PET-MAD, 64 runs (166 atoms): 2,006 to 6,057 s each on 4 vCPUs (AMD EPYC, Intel Xeon).", "r²SCAN relaxation, 127 runs (166 atoms): 87 to 971 s each on 16 vCPUs (AMD EPYC, Intel Xeon).", "HSE06 single point, 4 runs (166 atoms): 554 to 1,938 s each on 16 vCPUs (AMD EPYC, Intel Xeon)."]}